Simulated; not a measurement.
{"formula": "Ta3Mn", "space_group": "Immm", "property": "relaxed structure and formation energy", "method": {"name": "r²SCAN", "program": "dft", "known_error": "On alloys and other crystals with few anions or none in our tests, it missed measured formation enthalpies by 0.05 eV per atom and volumes by 1.5% on average. Its competing phases and elements may have used any of our builds. Put on one zero, their energies agreed within 0.13 meV per atom in nine of ten, but about one magnetic run in fifty ended in another state."}, "notes": ["A learned potential took the relaxation's first steps, and DFT finished it. No distortion of lower symmetry was looked for, except any that an order of spins or orbitals brings, so the crystal may be unstable against one.", "The values with spin–orbit coupling rest on a further run, with no atom moved. All the others leave it out.", "The hull is built from a list of measured and predicted phases of these elements, in the same method. Most of those were relaxed by a learned potential and then loosely by DFT, which in a few left the potential's cell as it was.", "In our tests the cohesive energies of 22 transition metals missed by 0.4 eV per atom on average, and a compound carries its elements' errors in proportion.", "The states at the Fermi level are averaged over about 0.1 eV.", "A label such as Ta1 counts that element's sites, in the structure's order.", "The formation energy is relative to bcc Ta and antiferromagnetic δ-Mn (lower in r²SCAN than its usual form)."], "values": {"formation_energy_eV_per_atom": 0.02, "energy_above_hull_meV_per_atom": 90, "cohesive_energy_eV_per_atom": 6.75, "band_gap_eV": 0.0, "states_at_fermi_level_per_eV_per_atom": 0.63, "unenhanced_sommerfeld_coefficient_mJ_per_K2_per_mol_of_atoms": 1.48, "density_g_per_cm3": 15.38, "volume_Å3_per_atom": 16.14, "magnetic_order": "none", "formation_energy_with_spin_orbit_eV_per_atom": 0.01, "band_gap_with_spin_orbit_eV": 0.0, "states_at_fermi_level_with_spin_orbit_per_eV_per_atom": 0.66, "dimensions_of_bonding": 3, "is_polar": false, "nearest_neighbours_Å": {"Ta–Mn": 2.66}, "neighbours": {"Ta1": "4 Mn at 2.74 Å and 10 Ta (4 at 2.88, 4 at 3.10 and 2 at 3.16 Å)", "Ta2": "4 Mn (2 at 2.66 and 2 at 3.29 Å) and 10 Ta at 2.76 to 3.16 Å", "Mn": "12 Ta (4 at 2.66, 4 at 2.74 and 4 at 3.29 Å) and 2 Mn at 3.16 Å"}, "lowest_mixture_of_other_formulas": [{"formula": "TaMn", "space_group": "Pm-3m", "share_of_atoms": 0.5, "formation_energy_eV_per_atom": -0.131, "structure_is_by_analogy": true}, {"formula": "Ta", "space_group": "P-42_1m", "share_of_atoms": 0.5, "formation_energy_eV_per_atom": -0.01, "lies_below_the_elements_reference": true, "structure_is_from": "the Materials Project"}], "energy_above_that_mixture_meV_per_atom": 90}, "structure": {"cell": {"a": 3.162, "b": 4.482, "c": 9.108}, "sites": [["Ta", "2a", 0, 0, 0], ["Ta", "4j", 0.5, 0, 0.2647], ["Mn", "2c", 0.5, 0.5, 0]], "relaxed_in": "r²SCAN", "before_relaxation": {"source": "a calculated one from the Alexandria database", "space_group": "Immm", "cell": {"a": 3.173, "b": 4.54, "c": 9.096}, "sites": [["Ta", "2a", 0, 0, 0], ["Ta", "4j", 0.5, 0, 0.2636], ["Mn", "2c", 0.5, 0.5, 0]]}}, "notes_on_the_results": {"notes": ["Another structure of this formula, one from Alexandria in space group P4/mmm, lies 39 meV per atom below the crystal. That structure has a formation energy of −0.019 eV per atom and 16.2 Å³ per atom, and is listed with 4 atoms in its primitive cell. On its own mesh of k-points, that structure's gap is zero in r²SCAN.", "No lower state came from starting with parallel or opposed spins."]}, "run_times": {"relaxation_and_ground_state": ["The learned potential PET-OMat, first guess at the structure, which DFT may not use (4 atoms): 8 s on 4 vCPUs (AMD EPYC).", "r²SCAN single point, 13 runs: from 3 s (4 atoms, 512 k-points, light settings) to 54 s (8 atoms, 240 k-points, spin-polarised, light settings) on 4 vCPUs, summing to 2.6 min.", "r²SCAN single point, 4 runs (spin-polarised, light settings): from 7 s (16 atoms, 144 k-points) to 50 s (16 atoms, 140 k-points) on 16 vCPUs, summing to 86 s.", "r²SCAN relaxation (4 atoms, 560 k-points, 6 steps): 6 s on 4 vCPUs (AMD EPYC).", "r²SCAN relaxation, 5 runs: from 14 s (4 atoms, 480 k-points, spin-polarised, 11 steps) to 22 s (8 atoms, 288 k-points, spin-polarised, 10 steps) on 16 vCPUs, summing to 93 s.", "r²SCAN single point, 3 runs (4 atoms, spin-polarised, light settings): from 11 s (432 k-points) to 13 s (576 k-points) on 4 vCPUs (AMD EPYC), summing to 35 s.", "r²SCAN single point with band energies (4 atoms, 648 k-points, bands at 520 k-points): 7 s on 4 vCPUs (AMD EPYC).", "r²SCAN single point with density of states (4 atoms, 3,087 k-points): 7 s on 16 vCPUs (AMD EPYC).", "r²SCAN+SOC single point with density of states (4 atoms, 3,087 k-points): 33 s on 16 vCPUs (Intel Xeon).", "Together these used 73 vCPU-minutes."]}}